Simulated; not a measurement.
{"series": "Sn on Ti's site in different crystals", "what_changes": "the host, in order of its band gap", "about": "These values are gathered from the members' own records, and the series may have further members that aren't given here. A pair of members is compared in the methods that have both. The methods disagree on it if two put it in opposite orders, each by more than any stated margin, and it's otherwise too close to tell if one is within that margin. Signs are counted likewise. A percentage is null where the mean size is within the margin. Agreement between methods doesn't show that they're right.", "quantities": [{"quantity": "the donor level, at which it stops being positive, in eV below the conduction-band bottom", "methods_and_checks": ["Each member is one guest atom in a supercell at one k-point, corrected for the cell's size, and usually by a larger cell in r²SCAN, which in narrow gaps has four. With VASP its structures were searched for in PBEsol and relaxed in r²SCAN, with rVV10 where that is named. The hybrids HSE06 and DD-RSH-CAM, in our DFT code, start mainly from those and from each other's, and r²SCAN's levels are set against HSE06's band edges, so the three aren't independent. Spin–orbit coupling is left out. Where an element has several sites, members may be on different ones. A value that isn't settled is left out, and the members' own records have further doubts. On 104 measured levels r²SCAN was 14% of the gap off on average, which passed our mark. It missed on 3d metals on a site and in Ge. On 105 measured levels HSE06 was 13% of the gap off on average, which passed our mark. It missed on 3d metals on a site, on interstitials and in Ge. On 98 measured levels DD-RSH-CAM was 16% of the gap off on average, which passed our mark. It missed on 3d metals on a site, on interstitials, in Ge, on single acceptors, on interstitial hydrogen and on 3d metals. The tests of the method as it's run here weren't blind: the calculation, and our rules for which values count, were refined after results on those cases had been seen, though nothing was fitted to them. In earlier blind tests against measurement, all three passed our mark on hydrogen and missed it on single donors, and r²SCAN passed it on 3d metals and missed it on single acceptors. A level in the gap is never negative, so the tally of signs says nothing here."], "members": [{"member": "PbTiO3 (P4mm)", "note": "None is counted, though there may be one, in r²SCAN. It isn't settled in HSE06 and DD-RSH-CAM."}, {"member": "TiO2 (P4_2/mnm)", "note": "None is counted, though there may be one, in r²SCAN. It has no larger supercell.", "HSE06": 3.26, "DD-RSH-CAM": 3.41}, {"member": "BaTiO3 (P4mm)", "note": "None was found in r²SCAN. It isn't settled in HSE06 and DD-RSH-CAM. The host is probably unstable at 0 K."}, {"member": "TiO2 (I4_1/amd)", "note": "It rests on a trapped carrier's orbital in r²SCAN. It isn't settled in HSE06.", "r²SCAN": 3.11, "DD-RSH-CAM": 3.34}, {"member": "BaTiO3 (R3m)", "note": "None was found in r²SCAN. It isn't settled in HSE06 and DD-RSH-CAM."}, {"member": "Pb2ZrTiO6 (R3m)", "note": "It rests on a trapped carrier's orbital in r²SCAN. None was found in HSE06.", "r²SCAN": 3.68, "DD-RSH-CAM": 4.23}], "agreement": {"margin": 0.05, "all methods": {"on_each_member's_sign": {"agree": 3, "disagree": 0}, "on_each_pair's_order": {"agree": 1, "disagree": 0}}, "r²SCAN against DD-RSH-CAM": {"on_each_member's_sign": {"agree": 2, "disagree": 0}, "on_each_pair's_order": {"agree": 1, "disagree": 0}, "mean_difference": -0.39, "mean_absolute_difference_as_percent_of_the_mean_size": 10.3, "mean_absolute_difference_in_changes_between_members_as_percent_of_their_mean_size": 36.0}}}, {"quantity": "formation energy from the elements at 0 K, with the Fermi level in mid-gap, in eV", "methods_and_checks": ["The guest comes from its element at 0 K, and any atom that it replaces returns to its own, so no compound limits their chemical potentials. The Fermi level is in the middle of HSE06's gap, and each method has its own lowest charge there. The elements have r²SCAN's structures and magnetic orders in each method, but for weak moments and moves worth under 0.05 eV, and any change that r²SCAN found in a larger supercell is added in each. Unless it's noted otherwise, the r²SCAN and rev-vdW-DF2 values are VASP's, shifted by our DFT code's difference from it on single points in r²SCAN. The HSE06 value comes from the same code and supercells as its levels, with no dispersion forces. The rev-vdW-DF2 value comes from single points in VASP on r²SCAN's structures and spins, at each charge within 0.5 eV of the lowest in r²SCAN. HSE06's and rev-vdW-DF2's formation energies haven't been checked against measurements."], "members": [{"member": "PbTiO3 (P4mm)", "note": "HSE06's value rests on elemental Ti, and a hybrid is poorly suited to a metal with partly filled d bands.", "r²SCAN": 5.05, "HSE06": 5.24, "rev-vdW-DF2": 4.96}, {"member": "TiO2 (P4_2/mnm)", "note": "HSE06's value rests on elemental Ti, and a hybrid is poorly suited to a metal with partly filled d bands. It has no larger supercell.", "r²SCAN": 4.66, "HSE06": 4.74, "rev-vdW-DF2": 4.66}, {"member": "BaTiO3 (P4mm)", "note": "HSE06's value rests on elemental Ti, and a hybrid is poorly suited to a metal with partly filled d bands. The host is probably unstable at 0 K.", "r²SCAN": 4.81, "HSE06": 4.93, "rev-vdW-DF2": 4.81}, {"member": "TiO2 (I4_1/amd)", "note": "HSE06's value rests on elemental Ti, and a hybrid is poorly suited to a metal with partly filled d bands.", "r²SCAN": 4.96, "HSE06": 5.06, "rev-vdW-DF2": 4.96}, {"member": "BaTiO3 (R3m)", "note": "HSE06's value rests on elemental Ti, and a hybrid is poorly suited to a metal with partly filled d bands.", "r²SCAN": 4.77, "HSE06": 4.94, "rev-vdW-DF2": 4.76}, {"member": "Pb2ZrTiO6 (R3m)", "note": "HSE06's value rests on elemental Ti, and a hybrid is poorly suited to a metal with partly filled d bands.", "r²SCAN": 4.59, "HSE06": 4.72, "rev-vdW-DF2": 4.46}], "agreement": {"margin": 0.1, "all methods": {"on_each_member's_sign": {"agree": 6, "disagree": 0}, "on_each_pair's_order": {"agree": 11, "disagree": 0, "too_close_to_tell": 4}}, "HSE06 against r²SCAN": {"on_each_member's_sign": {"agree": 6, "disagree": 0}, "on_each_pair's_order": {"agree": 12, "disagree": 0, "too_close_to_tell": 3}, "mean_difference": 0.132, "mean_absolute_difference_as_percent_of_the_mean_size": 2.7, "mean_absolute_difference_in_changes_between_members_as_percent_of_their_mean_size": 23.8}, "rev-vdW-DF2 against r²SCAN": {"on_each_member's_sign": {"agree": 6, "disagree": 0}, "on_each_pair's_order": {"agree": 11, "disagree": 0, "too_close_to_tell": 4}, "mean_difference": -0.0383, "mean_absolute_difference_as_percent_of_the_mean_size": 0.8, "mean_absolute_difference_in_changes_between_members_as_percent_of_their_mean_size": 28.7}}}]}